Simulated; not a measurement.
{"material": "monolayer arsenene on VS₂", "family": "contacts to monolayer semiconductors", "design": {"channel": "arsenene", "contact": "VS2", "face": null}, "system": "monolayer arsenene on VS₂", "channel": "arsenene", "contact": "VS₂", "contact_structure": "1T", "contact_face": "(0001)", "method": "One unstrained sheet on a slab of the contact, relaxed in r²SCAN+rVV10 by our DFT code, with 0.1 eV of Gaussian smearing, from a structure that the learned potential PET-MAD had chosen and relaxed. The free sheet's HSE06 band edges, with spin–orbit shifts from r²SCAN in VASP, are placed by the electrostatic potential at the sheet's innermost atoms. The values are the cells' weighted mean.", "check_against_measurements": {"summary": "Against published spectra of 18 monolayers on clean conductors (such as those of Bruix et al.), hole barriers were 0.20 eV off (root mean square, and 0.64 at worst), and the change from one channel to another 0.13 eV off, while three monolayer transistors' electron barriers (Xing et al. and Liu et al.) were 0.16 to 0.63 eV under the calculated ones. The change from one contact to another is much less sure: in those spectra it was 0.23 eV off, no better than predicting no change (0.20), and in devices, mostly of thicker flakes that were calculated as one sheet, it was 0.34 eV off against 0.42, a gain that rests on one laboratory's series, with only 5 of 14 large calculated changes measured at half their size or more. One more measured contact gave no result, as its relaxation didn't settle. A later comparison, with one spectrum each of MoSSe, WSSe, PtTe₂, phosphorene, arsenene and PbI₂ (such as that of Sakano et al.), was worse: their hole barriers were 0.38 eV off (0.73 for phosphorene), and a change of channel 0.41 eV, against 0.73 for predicting none. Beyond those, only the dichalcogenides of Mo and W, PtSe₂, InSe and GaSe were compared. The other properties, the metallic compounds and most of the other contacts weren't.", "properties": {"electron barrier": {"bar": "missed, with an error of 0.23 eV in a change of contact in spectra, against 0.20 for predicting no change, though it met the bar in devices and, over all the spectra, for a change of channel", "least_change_taken_as_resolved": "0.45 eV"}, "hole barrier": {"bar": "missed, with an error of 0.23 eV in a change of contact in spectra, against 0.20 for predicting no change, though it met the bar in devices and, over all the spectra, for a change of channel", "least_change_taken_as_resolved": "0.45 eV"}}, "failed": {"a barrier's change between two contacts, against spectra": "an error in a change of 0.23 eV, against a bar of 0.40 and 0.20 for predicting no change, though it beat that against devices"}}, "limits": "This is an ideal, clean and static contact to an undoped sheet, unlike a metal that is evaporated straight onto one. The free sheet's edges are moved rigidly, which leaves out the contact's screening of the gap and the mixing of their states. Barriers read from transistors can be far lower. Only pure Fe, Co and Ni have spin, and no charge density wave is looked for, though a contact's free top layer can relax into one. The sheet can shift one thin slab's work function by up to about 0.3 eV.", "definitions": "The electron barrier is the sheet's conduction edge less the Fermi level, and the hole barrier the Fermi level less its valence edge. The spacing is between the two facing planes of atoms. The work of separation parts the two without letting either relax.", "free_sheet": {"structure": "buckled honeycomb", "lattice_A": [3.559, 3.559], "ionisation_energy_eV": 5.683, "electron_affinity_eV": 3.578}, "values": {"electron_barrier_eV": 1.57, "hole_barrier_eV": 0.535, "work_function_of_slab_underside_eV": 5.675, "vacuum_level_change_on_adding_sheet_eV": -0.528, "rigid_work_of_separation_J_per_m2": 0.29, "spacing_between_outer_planes_A": 3.268}, "cells": [{"contact_thickness": "2 layers", "contact_strains": [-0.014, -0.014], "area_A2": 76.8, "weight": 0.358, "values": {"electron_barrier_eV": 1.53, "hole_barrier_eV": 0.575, "work_function_of_slab_underside_eV": 5.639, "vacuum_level_change_on_adding_sheet_eV": -0.53, "rigid_work_of_separation_J_per_m2": 0.282, "spacing_between_outer_planes_A": 3.308}, "largest_force_eV_per_A": 0.013, "structure_from_learned_potential": {"cell_A": [[-1.78, 9.248, 0.0], [-7.119, -6.165, 0.0], [0.0, 0.0, 27.801]], "symbols": ["As", "As", "As", "As", "As", "As", "As", "As", "As", "As", "As", "As", "As", "As", "S", "S", "S", "S", "S", "S", "S", "S", "S", "V", "V", "V", "V", "V", "V", "V", "V", "V", "S", "S", "S", "S", "S", "S", "S", "S", "S", "S", "S", "S", "S", "S", "S", "S", "S", "S", "V", "V", "V", "V", "V", "V", "V", "V", "V", "S", "S", "S", "S", "S", "S", "S", "S", "S"], "positions_A": [[-13.24, -1.208, 19.428], [-11.459, -0.172, 20.79], [-15.05, 1.872, 19.423], [-13.259, 2.918, 20.779], [-11.479, 1.886, 19.407], [-9.692, 2.909, 20.778], [-13.266, 4.957, 19.371], [-11.473, 5.985, 20.732], [-7.908, 1.87, 19.406], [-6.126, 2.892, 20.787], [-9.679, 4.944, 19.375], [-7.926, 5.975, 20.79], [-11.463, 8.067, 19.386], [-9.703, 9.072, 20.801], [-1.192, 6.178, 16.023], [-3.58, 4.119, 16.017], [-0.597, 3.109, 16.013], [-5.949, 2.07, 16.021], [-2.97, 1.035, 16.022], [-0.013, 0.016, 16.022], [-5.334, -1.014, 16.004], [-4.16, 7.19, 16.005], [-6.544, 5.157, 15.992], [-1.795, 4.467, 14.554], [-4.163, 2.401, 14.556], [-1.195, 1.386, 14.555], [-6.534, 0.354, 14.55], [-3.558, -0.675, 14.54], [-2.378, 7.545, 14.55], [-5.944, -2.722, 14.528], [-4.757, 5.484, 14.531], [-7.133, 3.434, 14.542], [-7.131, -1.353, 13.081], [-2.382, 2.752, 13.092], [-6.537, -4.441, 13.08], [-4.75, 0.695, 13.086], [-1.779, -0.329, 13.086], [-7.718, 1.722, 13.084], [-4.156, -2.385, 13.072], [-2.971, 5.834, 13.082], [-5.347, 3.77, 13.082], [-1.186, 6.165, 9.934], [-3.559, 4.11, 9.934], [-0.593, 3.082, 9.934], [-5.932, 2.055, 9.934], [-2.966, 1.028, 9.934], [0.0, 0.0, 9.934], [-5.339, -1.028, 9.934], [-4.153, 7.193, 9.934], [-6.526, 5.138, 9.934], [-1.78, 4.453, 8.47], [-4.153, 2.398, 8.47], [-1.186, 1.37, 8.47], [-6.526, 0.342, 8.47], [-3.559, -0.685, 8.47], [-2.373, 7.535, 8.47], [-5.932, -2.74, 8.47], [-4.746, 5.48, 8.47], [-7.119, 3.425, 8.47], [-7.119, -1.37, 7.0], [-2.373, 2.74, 7.0], [-6.526, -4.453, 7.0], [-4.746, 0.685, 7.0], [-1.78, -0.342, 7.0], [-7.712, 1.712, 7.0], [-4.153, -2.398, 7.0], [-2.966, 5.823, 7.0], [-5.339, 3.768, 7.0]]}, "structure_after_dft": {"cell_A": [[-1.78, 9.248, 0.0], [-7.119, -6.165, 0.0], [0.0, 0.0, 27.801]], "symbols": ["As", "As", "As", "As", "As", "As", "As", "As", "As", "As", "As", "As", "As", "As", "S", "S", "S", "S", "S", "S", "S", "S", "S", "V", "V", "V", "V", "V", "V", "V", "V", "V", "S", "S", "S", "S", "S", "S", "S", "S", "S", "S", "S", "S", "S", "S", "S", "S", "S", "S", "V", "V", "V", "V", "V", "V", "V", "V", "V", "S", "S", "S", "S", "S", "S", "S", "S", "S"], "positions_A": [[-13.243, -1.21, 19.28], [-11.46, -0.173, 20.634], [-15.052, 1.873, 19.267], [-13.263, 2.915, 20.618], [-11.477, 1.883, 19.262], [-9.69, 2.903, 20.629], [-13.264, 4.96, 19.228], [-11.472, 5.984, 20.589], [-7.912, 1.869, 19.256], [-6.129, 2.891, 20.632], [-9.686, 4.941, 19.234], [-7.925, 5.977, 20.627], [-11.464, 8.06, 19.245], [-9.7, 9.072, 20.645], [-1.188, 6.171, 15.962], [-3.571, 4.11, 15.948], [-0.597, 3.101, 15.945], [-5.94, 2.064, 15.955], [-2.964, 1.033, 15.955], [-0.008, 0.012, 15.956], [-5.331, -1.017, 15.932], [-4.154, 7.188, 15.933], [-6.538, 5.149, 15.918], [-1.79, 4.469, 14.482], [-4.161, 2.394, 14.481], [-1.188, 1.384, 14.481], [-6.532, 0.356, 14.485], [-3.545, -0.677, 14.475], [-2.366, 7.54, 14.486], [-5.943, -2.718, 14.47], [-4.751, 5.476, 14.471], [-7.134, 3.424, 14.479], [-7.128, -1.355, 13.016], [-2.379, 2.749, 13.023], [-6.533, -4.445, 13.016], [-4.75, 0.692, 13.019], [-1.776, -0.334, 13.018], [-7.717, 1.718, 13.016], [-4.154, -2.388, 13.012], [-2.967, 5.831, 13.016], [-5.346, 3.767, 13.016], [-1.186, 6.165, 10.076], [-3.559, 4.11, 10.076], [-0.593, 3.082, 10.076], [-5.932, 2.055, 10.076], [-2.966, 1.028, 10.076], [0.0, 0.0, 10.076], [-5.339, -1.028, 10.076], [-4.153, 7.193, 10.076], [-6.526, 5.138, 10.076], [-1.78, 4.453, 8.621], [-4.153, 2.398, 8.621], [-1.186, 1.37, 8.621], [-6.526, 0.342, 8.621], [-3.559, -0.685, 8.621], [-2.373, 7.535, 8.621], [-5.932, -2.74, 8.621], [-4.746, 5.48, 8.621], [-7.119, 3.425, 8.621], [-7.119, -1.37, 7.148], [-2.373, 2.74, 7.148], [-6.526, -4.453, 7.148], [-4.746, 0.685, 7.148], [-1.78, -0.342, 7.148], [-7.712, 1.712, 7.148], [-4.153, -2.398, 7.148], [-2.966, 5.823, 7.148], [-5.339, 3.768, 7.148]]}}, {"contact_thickness": "2 layers", "contact_strains": [0.0078, 0.0078], "area_A2": 142.64, "weight": 0.642, "values": {"electron_barrier_eV": 1.592, "hole_barrier_eV": 0.513, "work_function_of_slab_underside_eV": 5.695, "vacuum_level_change_on_adding_sheet_eV": -0.527, "rigid_work_of_separation_J_per_m2": 0.294, "spacing_between_outer_planes_A": 3.246}, "largest_force_eV_per_A": 0.094, "structure_from_learned_potential": {"cell_A": [[-3.559, 12.33, 0.0], [-8.899, -9.248, 0.0], [0.0, 0.0, 27.651]], "symbols": ["As", "As", "As", "As", "As", "As", "As", "As", "As", "As", "As", "As", "As", "As", "As", "As", "As", "As", "As", "As", "As", "As", "As", "As", "As", "As", "S", "S", "S", "S", "S", "S", "S", "S", "S", "S", "S", "S", "S", "S", "S", "S", "V", "V", "V", "V", "V", "V", "V", "V", "V", "V", "V", "V", "V", "V", "V", "V", "S", "S", "S", "S", "S", "S", "S", "S", "S", "S", "S", "S", "S", "S", "S", "S", "S", "S", "S", "S", "S", "S", "S", "S", "S", "S", "S", "S", "S", "S", "S", "S", "V", "V", "V", "V", "V", "V", "V", "V", "V", "V", "V", "V", "V", "V", "V", "V", "S", "S", "S", "S", "S", "S", "S", "S", "S", "S", "S", "S", "S", "S", "S", "S"], "positions_A": [[-11.981, -6.407, 19.206], [-10.203, -5.395, 20.603], [-13.744, -3.335, 19.205], [-12.008, -2.312, 20.651], [-15.554, -0.23, 19.177], [-13.807, 0.79, 20.604], [-10.2, -3.31, 19.274], [-8.413, -2.289, 20.644], [-12.002, -0.254, 19.277], [-10.231, 0.814, 20.648], [-13.792, 2.837, 19.205], [-12.009, 3.884, 20.573], [-8.452, -0.22, 19.273], [-6.646, 0.816, 20.602], [-10.248, 2.83, 19.202], [-8.445, 3.893, 20.53], [-12.004, 5.93, 19.177], [-10.201, 6.956, 20.525], [-4.88, -0.217, 19.202], [-3.101, 0.792, 20.59], [-6.653, 2.844, 19.181], [-4.88, 3.862, 20.577], [-8.436, 5.93, 19.122], [-6.671, 6.944, 20.53], [-10.219, 9.049, 19.196], [-8.428, 10.044, 20.57], [-2.656, 9.263, 15.836], [-4.892, 6.975, 15.866], [-1.8, 6.195, 15.838], [-7.121, 4.637, 15.897], [-4.019, 3.882, 15.89], [-0.914, 3.106, 15.888], [-9.334, 2.304, 15.865], [-6.237, 1.534, 15.888], [-3.121, 0.785, 15.91], [0.01, 0.011, 15.888], [-8.47, -0.777, 15.838], [-5.356, -1.541, 15.89], [-2.213, -2.288, 15.888], [-7.597, -3.844, 15.866], [-4.459, -4.604, 15.897], [-6.684, -6.927, 15.896], [-3.133, 7.471, 14.389], [-5.351, 5.16, 14.444], [-2.244, 4.376, 14.428], [-7.55, 2.838, 14.442], [-4.451, 2.064, 14.458], [-1.346, 1.29, 14.458], [-9.782, 0.527, 14.388], [-6.675, -0.256, 14.426], [-3.568, -1.01, 14.458], [-4.007, 10.554, 14.424], [-8.91, -2.572, 14.389], [-5.798, -3.337, 14.443], [-6.249, 8.25, 14.442], [-8.024, -5.659, 14.441], [-8.46, 5.92, 14.454], [-10.674, 3.606, 14.443], [-10.238, -1.274, 12.955], [-3.577, 5.658, 12.984], [-9.354, -4.376, 12.983], [-5.78, 3.352, 13.01], [-2.678, 2.571, 13.009], [-8.461, -7.446, 13.009], [-7.992, 1.044, 12.982], [-4.889, 0.27, 13.008], [-1.79, -0.494, 13.008], [-11.125, 1.823, 12.982], [-7.114, -2.052, 12.983], [-4.014, -2.806, 13.009], [-4.469, 8.761, 12.982], [-6.235, -5.135, 13.01], [-6.685, 6.441, 13.01], [-8.893, 4.125, 13.01], [-2.67, 9.248, 9.888], [-4.894, 6.936, 9.888], [-1.78, 6.165, 9.888], [-7.119, 4.624, 9.888], [-4.004, 3.853, 9.888], [-0.89, 3.082, 9.888], [-9.344, 2.312, 9.888], [-6.229, 1.541, 9.888], [-3.114, 0.771, 9.888], [0.0, 0.0, 9.888], [-8.454, -0.771, 9.888], [-5.339, -1.541, 9.888], [-2.225, -2.312, 9.888], [-7.564, -3.853, 9.888], [-4.449, -4.624, 9.888], [-6.674, -6.936, 9.888], [-3.114, 7.45, 8.446], [-5.339, 5.138, 8.446], [-2.225, 4.367, 8.446], [-7.564, 2.826, 8.446], [-4.449, 2.055, 8.446], [-1.335, 1.284, 8.446], [-9.788, 0.514, 8.446], [-6.674, -0.257, 8.446], [-3.559, -1.028, 8.446], [-4.004, 10.532, 8.446], [-8.898, -2.569, 8.446], [-5.784, -3.339, 8.446], [-6.229, 8.22, 8.446], [-8.009, -5.651, 8.446], [-8.454, 5.908, 8.446], [-10.678, 3.596, 8.446], [-10.233, -1.284, 7.0], [-3.559, 5.651, 7.0], [-9.344, -4.367, 7.0], [-5.784, 3.339, 7.0], [-2.67, 2.569, 7.0], [-8.454, -7.45, 7.0], [-8.009, 1.028, 7.0], [-4.894, 0.257, 7.0], [-1.78, -0.514, 7.0], [-11.123, 1.798, 7.0], [-7.119, -2.055, 7.0], [-4.004, -2.826, 7.0], [-4.449, 8.734, 7.0], [-6.229, -5.138, 7.0], [-6.674, 6.422, 7.0], [-8.898, 4.11, 7.0]]}, "structure_after_dft": {"cell_A": [[-3.559, 12.33, 0.0], [-8.899, -9.248, 0.0], [0.0, 0.0, 27.651]], "symbols": ["As", "As", "As", "As", "As", "As", "As", "As", "As", "As", "As", "As", "As", "As", "As", "As", "As", "As", "As", "As", "As", "As", "As", "As", "As", "As", "S", "S", "S", "S", "S", "S", "S", "S", "S", "S", "S", "S", "S", "S", "S", "S", "V", "V", "V", "V", "V", "V", "V", "V", "V", "V", "V", "V", "V", "V", "V", "V", "S", "S", "S", "S", "S", "S", "S", "S", "S", "S", "S", "S", "S", "S", "S", "S", "S", "S", "S", "S", "S", "S", "S", "S", "S", "S", "S", "S", "S", "S", "S", "S", "V", "V", "V", "V", "V", "V", "V", "V", "V", "V", "V", "V", "V", "V", "V", "V", "S", "S", "S", "S", "S", "S", "S", "S", "S", "S", "S", "S", "S", "S", "S", "S"], "positions_A": [[-11.971, -6.386, 19.116], [-10.19, -5.356, 20.486], [-13.741, -3.332, 19.065], [-11.986, -2.279, 20.452], [-15.545, -0.209, 19.029], [-13.78, 0.8, 20.432], [-10.183, -3.306, 19.11], [-8.404, -2.259, 20.467], [-11.987, -0.224, 19.079], [-10.225, 0.824, 20.46], [-13.784, 2.87, 19.082], [-12.004, 3.903, 20.456], [-8.425, -0.194, 19.109], [-6.64, 0.835, 20.466], [-10.236, 2.872, 19.079], [-8.435, 3.913, 20.415], [-11.995, 5.954, 19.08], [-10.184, 6.986, 20.408], [-4.861, -0.191, 19.092], [-3.084, 0.808, 20.485], [-6.637, 2.874, 19.073], [-4.869, 3.888, 20.471], [-8.429, 5.947, 19.012], [-6.648, 6.97, 20.387], [-10.192, 9.065, 19.067], [-8.402, 10.065, 20.438], [-2.66, 9.204, 15.67], [-4.939, 6.938, 15.788], [-1.794, 6.192, 15.746], [-7.109, 4.645, 15.821], [-3.993, 3.839, 15.84], [-0.948, 3.055, 15.883], [-9.288, 2.327, 15.858], [-6.266, 1.491, 15.889], [-3.167, 0.797, 15.931], [0.036, 0.046, 15.876], [-8.494, -0.788, 15.76], [-5.339, -1.549, 15.878], [-2.197, -2.324, 15.728], [-7.569, -3.894, 15.838], [-4.502, -4.626, 15.886], [-6.709, -6.935, 15.891], [-3.417, 7.43, 14.213], [-5.27, 4.959, 14.433], [-2.054, 4.476, 14.422], [-7.427, 2.862, 14.453], [-4.595, 1.963, 14.436], [-1.561, 1.348, 14.383], [-9.66, 0.716, 14.302], [-6.693, -0.403, 14.408], [-3.534, -0.898, 14.454], [-3.857, 10.721, 14.521], [-8.686, -2.652, 14.392], [-5.685, -3.287, 14.41], [-6.455, 8.094, 14.345], [-8.143, -5.827, 14.396], [-8.657, 5.993, 14.369], [-10.502, 3.654, 14.395], [-10.255, -1.27, 13.1], [-3.548, 5.579, 12.919], [-9.317, -4.391, 12.922], [-5.76, 3.304, 12.929], [-2.716, 2.554, 12.972], [-8.496, -7.513, 12.986], [-7.955, 1.042, 12.924], [-4.908, 0.232, 12.961], [-1.777, -0.522, 13.001], [-11.111, 1.856, 12.939], [-7.08, -2.082, 12.902], [-4.014, -2.805, 12.948], [-4.543, 8.754, 12.923], [-6.305, -5.122, 12.976], [-6.734, 6.377, 12.968], [-8.861, 4.148, 12.95], [-2.67, 9.248, 9.999], [-4.894, 6.936, 9.999], [-1.78, 6.165, 9.999], [-7.119, 4.624, 9.999], [-4.004, 3.853, 9.999], [-0.89, 3.082, 9.999], [-9.344, 2.312, 9.999], [-6.229, 1.541, 9.999], [-3.114, 0.771, 9.999], [0.0, 0.0, 9.999], [-8.454, -0.771, 9.999], [-5.339, -1.541, 9.999], [-2.225, -2.312, 9.999], [-7.564, -3.853, 9.999], [-4.449, -4.624, 9.999], [-6.674, -6.936, 9.999], [-3.114, 7.45, 8.565], [-5.339, 5.138, 8.565], [-2.225, 4.367, 8.565], [-7.564, 2.826, 8.565], [-4.449, 2.055, 8.565], [-1.335, 1.284, 8.565], [-9.788, 0.514, 8.565], [-6.674, -0.257, 8.565], [-3.559, -1.028, 8.565], [-4.004, 10.532, 8.565], [-8.898, -2.569, 8.565], [-5.784, -3.339, 8.565], [-6.229, 8.22, 8.565], [-8.009, -5.651, 8.565], [-8.454, 5.908, 8.565], [-10.678, 3.596, 8.565], [-10.233, -1.284, 7.118], [-3.559, 5.651, 7.118], [-9.344, -4.367, 7.118], [-5.784, 3.339, 7.118], [-2.67, 2.569, 7.118], [-8.454, -7.45, 7.118], [-8.009, 1.028, 7.118], [-4.894, 0.257, 7.118], [-1.78, -0.514, 7.118], [-11.123, 1.798, 7.118], [-7.119, -2.055, 7.118], [-4.004, -2.826, 7.118], [-4.449, 8.734, 7.118], [-6.229, -5.138, 7.118], [-6.674, 6.422, 7.118], [-8.898, 4.11, 7.118]]}}], "notes_on_the_results": {"notes": ["in the second cell, the contact's top layer has distorted, by up to 0.35 Å, as in a charge density wave that fits this cell or by the sheet's pull, while the slab's bottom was held flat, so the barriers and the step in the vacuum level include any change that this makes in the contact"]}, "run_times": ["starting structure from the learned potential PET-MAD, 2 runs (68 to 122 atoms): 41 to 58 s each on 16 vCPUs (AMD EPYC).", "r²SCAN+rVV10 relaxation in our DFT code (68 atoms): 567 s on 16 vCPUs (Intel Xeon).", "r²SCAN+rVV10 single point in our DFT code, 2 runs (68 to 122 atoms): 72 to 353 s each on 60 vCPUs (AMD EPYC, Intel Xeon).", "r²SCAN+rVV10 single points on the whole and its two parts in our DFT code (68 atoms): 70 s on 16 vCPUs (AMD EPYC).", "r²SCAN+rVV10 relaxation in our DFT code (122 atoms): 4,792 s on 60 vCPUs (Intel Xeon).", "r²SCAN+rVV10 single points on the whole and its two parts in our DFT code (122 atoms): 144 s on 60 vCPUs (AMD EPYC)."]}